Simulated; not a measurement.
{"formula": "Y2PdAu3Al4", "space_group": "P-4m2", "property": "Bader charges", "method": {"name": "r²SCAN, with Bader's analysis of the density", "program": "our DFT code", "known_error": "In our tests on over 100 crystals, our DFT code's and VASP's mean charges of an element differed by 0.01 e in the median, and by about 0.3 e at most, in perchlorates, where our DFT code's match a calculation with all the electrons."}, "notes": ["Sites are numbered by element in the order of the structure's list, and are given only where an element's atoms differ by 0.05 e or more.", "A Bader charge is not an oxidation state: in a salt it's usually smaller, and in an alloy it also counts how the atoms share the space.", "Our own script averages the atoms' charges, and gives any maximum of the density on a bond between two like atoms of a non-metal or metalloid to those atoms.", "Electrons between the atoms, as in an electride, count as an atom's unless the density has a maximum there.", "The values leave out spin–orbit coupling."], "values": {"mean_charges_e": {"Y": 1.78, "Pd": -1.65, "Au": -2.86, "Al": 1.67}, "charges_of_unlike_sites_e": {"Au1": -2.1, "Au2": -3.23}, "mean_basin_volumes_Å3": {"Y": 16.3, "Pd": 25.1, "Au": 33.4, "Al": 8.4}}, "structure": {"cell": {"a": 4.272, "c": 10.5}, "sites": [["Y", "2g", 0, 0.5, 0.2486], ["Pd", "1a", 0, 0, 0], ["Au", "1b", 0.5, 0.5, 0], ["Au", "2g", 0, 0.5, 0.6371], ["Al", "1c", 0.5, 0.5, 0.5], ["Al", "1d", 0, 0, 0.5], ["Al", "2g", 0, 0.5, 0.8729]], "relaxed_in": "r²SCAN", "starting_structure": "a calculated one from the Alexandria database"}, "ground_state": {"method": "r²SCAN", "program": "our DFT code", "energy_above_hull_meV_per_atom": 16, "magnetic_order": "none"}, "run_times": {"this_property": ["Our DFT code, r²SCAN single point with Bader charges (10 atoms, 432 k-points): 49 s on 4 vCPUs (AMD EPYC)."]}}